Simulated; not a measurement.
{"formula": "Pd4CuAl", "space_group": "C2/m", "property": "Bader charges", "method": {"name": "r²SCAN, with Bader's analysis of the density", "program": "our DFT code", "known_error": "In our tests on over 100 crystals, our DFT code's and VASP's mean charges of an element differed by 0.01 e in the median, and by about 0.3 e at most, in perchlorates, where our DFT code's match a calculation with all the electrons."}, "notes": ["A Bader charge is not an oxidation state: in a salt it's usually smaller, and in an alloy it also counts how the atoms share the space.", "Our own script averages the atoms' charges, and gives any maximum of the density on a bond between two like atoms of a non-metal or metalloid to those atoms.", "Electrons between the atoms, as in an electride, count as an atom's unless the density has a maximum there."], "structure": {"cell": {"a": 10.619, "b": 2.88, "c": 5.714, "beta": 105.67}, "sites": [["Pd", "4i", 0.3464, 0, 0.1765], ["Pd", "4i", 0.3464, 0, 0.67], ["Cu", "2a", 0, 0, 0], ["Al", "2c", 0, 0, 0.5]], "relaxed_in": "r²SCAN", "starting_structure": "a calculated one from the Alexandria database"}, "values": {"mean_charges_e": {"Pd": -0.56, "Cu": 0.22, "Al": 2.02}, "mean_basin_volumes_Å3": {"Pd": 17.0, "Cu": 10.8, "Al": 5.4}}, "ground_state": {"method": "r²SCAN", "program": "our DFT code", "energy_above_hull_meV_per_atom": 8, "magnetic_order": "none"}, "notes_on_the_results": {"notes": ["The remaining notes are on the crystal's structure and ground state.", "The crystal lies 8 meV per atom above another structure of this formula, one built by analogy with a form of Pd₄CuGa, in space group Cmmm."]}, "run_times": {"this_property": ["Our DFT code, r²SCAN single point with Bader charges (6 atoms, 1,125 k-points): 40 s on 4 vCPUs (AMD EPYC)."]}}